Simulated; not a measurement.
{"formula": "SrAg5", "space_group": "P6/mmm", "property": "vacancy", "of": {"defect": "Sr vacancy", "charge": 0}, "method": {"name": "r²SCAN supercell, relaxed in a fixed cell", "program": "dft", "known_error": "In 25 pure metals the vacancy's energy was 0.3 eV from the measured one on average and up to 1.1 eV off; no alloy or metallic compound was checked, and of magnetic compounds only two oxides, whose O vacancies were 0.3 and 0.9 eV too high."}, "notes": ["It is in a supercell of 54 atoms that repeats every 9.9 Å.", "In the compound the chemical potential of Sr is at most its element's, and wherever it is lower, the vacancy costs less by as much."], "structure": {"cell": {"a": 5.705, "c": 4.603}, "sites": [["Sr", "1a", 0, 0, 0], ["Ag", "2c", "1/3", "2/3", 0], ["Ag", "3g", 0.5, 0, 0.5]], "relaxed_in": "r²SCAN", "starting_structure": "a measured one from the Crystallography Open Database"}, "values": {"formation_energy_with_its_atom_put_in_its_element_eV": 2.48, "the_same_with_no_atom_moved_eV": 2.67, "element_as": "fcc Sr (space group Fm-3m, ferromagnetic in r²SCAN, unlike the real metal; the moments lower that metal by about 8 meV per Sr atom)", "change_of_net_moment_muB": 0.0}, "ground_state": {"method": "r²SCAN", "program": "dft", "energy_above_hull_meV_per_atom": 0, "magnetic_order": "none"}, "notes_on_the_results": {"notes": ["Relaxing moves the nearest atoms: 18 Ag by between 0.22 Å inwards and 0.05 Å outwards.", "A learned potential (PET-OMat) gave DFT its first guess, and found no other low minimum by pushing the atoms around this vacancy."]}, "run_times": {"this_property": ["The learned potential PET-OMat, relaxations of a supercell with a vacancy (53 atoms, 1 defect position): 22 s on 16 vCPUs (Intel Xeon).", "r²SCAN relaxation in a fixed cell, 2 runs (18 k-points): 21 s (53 atoms, 3 steps) and 22 s (54 atoms, 4 steps) on 16 vCPUs (AMD EPYC).", "r²SCAN single point, 3 runs (53 atoms): from 34 s (18 k-points, spin-polarised) to 55 s (180 k-points) on 16 vCPUs (AMD EPYC), summing to 2.1 min.", "r²SCAN single point, 3 runs: from 4 s (6 atoms, 162 k-points) to 3.4 min (53 atoms, 18 k-points) on 4 vCPUs (AMD EPYC), summing to 3.6 min.", "Together these used 65 vCPU-minutes.", "Its runs, timed or not, include those on the perfect crystal, but not any shared ones behind its element's energy."]}}